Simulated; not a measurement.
{"formula": "CuAlO2", "space_group": "P6_3/mmc", "property": "effective masses", "method": {"name": "r²SCAN without spin–orbit coupling or phonons, as the bare bands' conductivity masses, averaged over each edge's carriers at 300 K", "program": "The DFT code and BoltzTraP2 26.3.1"}, "notes": ["A carrier's mass is the harmonic mean over directions.", "The distance to the next band is the least at one k-point, among the states within 0.1 eV of the edge.", "The remaining notes are on the crystal's structure and ground state.", "r²SCAN puts Cu's and Ag's filled d levels too high, so such a compound's gap is typically 0.8 to 1.5 eV too narrow, and can close."], "caution": "Some of these results are doubtful; see the notes after them.", "structure": {"cell": {"a": 2.845, "c": 11.295}, "sites": [["Cu", "2c", "1/3", "2/3", 0.25], ["Al", "2a", 0, 0, 0], ["O", "4f", "1/3", "2/3", 0.0853]], "relaxed_in": "r²SCAN", "starting_structure": "a measured one from the Crystallography Open Database"}, "values": {"electron_mass_mₑ": 0.75, "electron_masses_by_direction_mₑ": {"in the ab plane": 1.4, "along c": 0.4}, "electron_density_of_states_mass_mₑ": 0.87, "effective_density_of_conduction_states_at_300_K_per_cm3": 2e+19, "conduction_bottom_at": "Γ", "distance_to_the_next_conduction_band_eV": 1.29, "hole_mass_mₑ": 3.4, "hole_masses_by_direction_mₑ": {"in the ab plane": 2.7, "along c": 7.0}, "hole_density_of_states_mass_mₑ": 26, "effective_density_of_valence_states_at_300_K_per_cm3": 3.2e+21, "valence_top_at": "H", "distance_to_the_next_valence_band_eV": 0.0}, "measured": ["Measured on CuAlO2 (delafossite 3R, R-3m): hole mass 0.9 m_e (single crystal, in the basal plane, 300 K, ARPES).", "Measured on CuAlO2 (delafossite 3R, R-3m): hole mass 0.6 m_e (single crystal, in the basal plane, 300 K, ARPES)."], "ground_state": {"method": "r²SCAN", "program": "dft", "energy_above_hull_meV_per_atom": 0, "magnetic_order": "none"}, "notes_on_the_results": {"notes": ["Two bands meet at the valence top."], "on_the_method": {"known_error": "We have no test on bands as narrow as its holes', whose masses depend strongly on the functional, and whose real carriers often hop as small polarons, while in our tests the electrons' masses of 12 semiconductors were 8% off HSE06's."}}, "run_times": {"this_property": ["r²SCAN single point with band energies, 6 runs (8 atoms, 128 k-points): from 2 s (bands at 1 k-point) to 10 s (bands at 255 k-points) on 4 vCPUs (AMD EPYC), summing to 43 s.", "BoltzTraP2, band interpolation and Boltzmann transport (8 atoms, 3 bands, 542 irreducible k-points): 11 s on 4 vCPUs (AMD EPYC).", "Together these used 3.6 vCPU-minutes."]}}